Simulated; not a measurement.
{"material": "amorphous Hf₀.₇Lu₀.₃O₁.₈₅ on Si", "family": "amorphous insulators on silicon, germanium and other cubic channels", "design": {"channel": "Si", "host": "Hf", "guest": "Lu", "share": 0.3, "nitrogen": 0}, "what": "band alignment of amorphous Hf₀.₇Lu₀.₃O₁.₈₅ and Si(001), as the mean of 10 stacks", "method": "A stack is periodic, with two abrupt interfaces on Si(001), and has no native oxide, interlayer, hydrogen or fixed charge. The insulator has just enough extra anions to take the electrons of the faces' cut bonds. The insulator was melted and quenched between the faces by the learned potential PET-MAD, with every mass set to 25 u, under restraints that keep the channel whole, its back bonds free of anions, the anions apart and the film unpolarised. Then r²SCAN relaxed it for up to about eight steps at one k-point, with the channel's inner planes held, and lined up the two sides by the potentials at their atoms. The insulator's edges are medians over 6 cells of the glass alone, which PET-MAD quenched and r²SCAN relaxed. They are from PBE0 with 1/ε∞ of exact exchange, in one snapshot of PET-MAD's zero-point and 300 K vibrations. The channel's edges are HSE06's at r²SCAN's lattice, with the valence edge raised as spin–orbit coupling raises r²SCAN's. The code is our DFT code, but for the channel's lattice and spin–orbit shift and the glass's ε∞, which are VASP's. The optical permittivity is from r²SCAN in VASP.", "check_against_measurements": {"summary": "This method failed its check, against internal photoemission from one group on 12 channels and photoemission from seven groups on silicon. Between channels, a change in the insulator's conduction edge over the channel's valence edge was 0.68 eV off (root mean square), where 0.5 was allowed and predicting no change gives 0.70. A change of insulator was 0.69 eV off for electrons, against 0.64, and 0.87 for holes, against 0.92. Without silica, both were about twice as far off as predicting no change. Against internal photoemission, the conduction edges of insulators other than silica lay 0.5 eV too low on silicon, on average, and 0.5 eV too high on germanium. Barriers for holes were 0.7 eV too high on average, and Al₂O₃'s and HfO₂'s on silicon 0.9 to 2.3 eV too high. Nine of the alloy channels weren't compared, SiGe among them. The channel's gap, which the barrier for electrons subtracts, is unchecked, as are the density, the permittivity and the bonds.", "properties": {}}, "caveats": ["The potential feels no long-range field, and it sets where the ions near the interface end up, and so the interface's dipole. Melting eight pairs again in r²SCAN moved their mean barriers by up to 0.7 eV, and the standard errors leave that out.", "A stack has a gap if r²SCAN gives it over 0.3 eV at its one k-point. The others are averaged in, and the mean is unsound if they are the majority.", "By our own rule, a cell is partly crystallised if its cations' strongest Bragg peak is over half a perfect crystal's. Glassy ones have 0.15 to 0.4 of it, and some lie between.", "The hybrid's gaps of these glasses can miss those of real films by about 2 eV either way. Silica's is 9.9 eV against a measured 8.9 (Afanas'ev and Stesmans, 2000)."], "against_photoemission": "This very pair wasn't compared. In the check's HfO₂ on Si, the insulator's conduction edge over the channel's valence edge is 0.65 eV below the median of 3 series of measurements (whose values span 0.1 eV), and the barrier for holes is 1.12 eV above the median of 6 series of measurements (whose values span 0.6 eV). In the check's Hf₀.₇Si₀.₃O₂ on Si, the insulator's conduction edge over the channel's valence edge is 0.37 eV below the median of 2 series of measurements (whose values span 0.5 eV), and the barrier for holes is 1.20 eV above the median of 2 series of measurements (whose values span 0.6 eV). In the check's Hf₀.₉Si₀.₁O₂ on Si, the insulator's conduction edge over the channel's valence edge is 0.25 eV below one group's measured value, and the barrier for holes is 0.63 eV above one group's measured value. This design may miss by another amount.", "percent_of_stacks_with_a_gap": 100.0, "channel_gap_ev": 1.117, "values": {"electron_barrier_ev": 1.491, "hole_barrier_ev": 3.492, "insulator_gap_ev": 6.101, "density_g_cm3": 9.115, "optical_permittivity": 4.019}, "standard_errors_of_sampling": {"electron_barrier_ev": 0.117, "hole_barrier_ev": 0.13, "insulator_gap_ev": 0.11, "density_g_cm3": 0.141, "optical_permittivity": 0.059}, "standard_deviation_between_stacks_ev": 0.313, "with_the_glass_edges_from": {"r2scan": {"electron_barrier_ev": 0.907, "hole_barrier_ev": 2.468}, "hse06": {"electron_barrier_ev": 1.259, "hole_barrier_ev": 3.199}, "dielectric_dependent_pbe0_at_rest": {"electron_barrier_ev": 1.636, "hole_barrier_ev": 3.605}}, "partly_crystallised_but_counted_with_the_rest": {"stacks": "0 of 10", "cells_of_the_glass": "0 of 6"}, "definitions": "The barrier for holes is the channel's valence edge less the insulator's, and that for electrons is the insulator's conduction edge less the channel's. By our own rule, the glass's valence edge passes over one filled level for every 20 anions, which in oxides usually puts it 0.2 to 0.7 eV under the highest, and with nitrogen can put it further. Its conduction edge passes over up to as many empty levels that are spread over fewer than ten atoms.", "run_times": ["r²SCAN and HSE06 on the channel's crystal in our DFT code (8 atoms): 26 s on 16 vCPUs (Intel Xeon).", "melt, quench and vibrations of the glass with PET-MAD, 6 runs (97 atoms): 1,562 to 2,015 s each on 4 vCPUs (AMD EPYC).", "r²SCAN relaxation of the glass in our DFT code, 6 runs (97 atoms): 125 to 621 s each on 16 vCPUs (AMD EPYC, Intel Xeon).", "levels of the glass in our DFT code, once with HSE06 and twice with dielectric-dependent PBE0, 6 runs (97 atoms): 399 to 731 s each on 16 vCPUs (AMD EPYC, Intel Xeon).", "melt and quench of the insulator on the channel with PET-MAD, 10 runs (218 atoms): 558 to 1,897 s each on 16 vCPUs (AMD EPYC, Intel Xeon).", "r²SCAN relaxation of the stack in our DFT code, 10 runs (218 atoms): 153 to 348 s each on 16 vCPUs (AMD EPYC, Intel Xeon)."]}